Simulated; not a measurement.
{"formula": "MnCrSnO6", "space_group": "P4_2nm", "property": "surface energy and band edges", "of": {"face": "(1 0 1)", "terminations": ["O, with CrO at 0.22 Å beneath it as cut", "O, with MnO at 0.21 Å beneath it as cut"]}, "method": {"name": "r²SCAN+U (U = 1.7 eV on Mn and 1 eV on Cr) on a slab", "program": "dft"}, "notes": ["The cut breaks 8.8 Cr–O (1.90 to 1.92 Å) and 8.8 Mn–O (1.89 to 1.90 Å) bonds per nm², for the two new faces together.", "The slab's two sides differ, so its energy and stress are their means, and any pair of numbers is in the order of the terminations.", "In the slab, the orbitals that have a U started from the crystal's own filling. The free atoms were slightly shaken. The outer ions' other fillings weren't searched, and one may lie lower.", "The slab is bare and stoichiometric. A learned potential (PET-OMat) chose its cut and starting positions, from which r²SCAN+U relaxed it, with its middle held.", "The values leave out spin–orbit coupling.", "The remaining notes are on the crystal's structure and ground state.", "In our tests on oxides, the gap in r²SCAN with a U missed measured ones by 0.5 eV on average, and was about as often too wide as too narrow.", "r²SCAN+U can choose the wrong magnetic order, or give one to a crystal that really has none."], "caution": "Some of these results are doubtful; see the notes after them.", "structure": {"cell": {"a": 4.521, "c": 9.03}, "sites": [["Mn", "2a", 0, 0, 0], ["Cr", "2a", 0, 0, 0.3326], ["Sn", "2a", 0, 0, 0.6639], ["O", "4c", 0.1832, 0.1832, 0.1637], ["O", "4c", 0.2037, 0.2037, 0.49], ["O", "4c", 0.2033, 0.2033, 0.8399]], "relaxed_in": "r²SCAN+U (U = 1.7 eV on Mn and 1 eV on Cr)", "starting_structure": "a calculated one from the Alexandria database", "slab": {"atoms": 108, "thickness_A": 12.1, "surface_cell": {"a": 9.04, "b": 10.1, "gamma": 90.0}}}, "values": {"mean_surface_energy_J_per_m2": null, "ionisation_energy_eV": null, "electron_affinity_eV": null}, "ground_state": {"method": "r²SCAN+U", "program": "dft", "energy_above_hull_meV_per_atom": 67, "magnetic_order": "antiferromagnetic"}, "notes_on_the_results": {"notes": ["The slab, or the cell that it's set against, may not have kept the crystal's state of spins and orbitals, since the slab has under a quarter of that cell's gap. So its figures are unreliable, and none is given as a value."], "on_the_method": {"known_error": "None applies, since it gives no value."}}, "run_times": {"this_property": ["The learned potential PET-OMat, first guess at the structure, which DFT may not use (36 atoms): 9 s on 4 vCPUs (AMD EPYC).", "The learned potential PET-OMat, screening and relaxations of candidate slabs, 6 runs: from 9 s (at most 96 atoms) to 5.0 min (at most 200 atoms, 8 faces) on 16 vCPUs, summing to 14 min.", "r²SCAN+U relaxation in a fixed cell, 8 runs (spin-polarised): from 5.0 min (36 atoms, 108 k-points, 6 steps) to 44 min (180 atoms, 9 k-points, cell with vacuum, 7 steps) on 16 vCPUs (Intel Xeon), summing to 3.0 h.", "r²SCAN+U relaxation in a fixed cell (216 atoms, 8 k-points, spin-polarised, cell with vacuum, 10 steps): 18 min on 32 vCPUs (Intel Xeon).", "r²SCAN+U single point, 12 runs (spin-polarised): from 45 s (108 atoms, 4 k-points, cell with vacuum) to 28 min (216 atoms, 10 k-points, cell with vacuum) on 16 vCPUs, summing to 2.0 h.", "r²SCAN+U single point (180 atoms, 36 k-points, spin-polarised, cell with vacuum): 31 min on 32 vCPUs (Intel Xeon).", "r²SCAN+U single point with band energies, 3 runs (spin-polarised): from 20 s (36 atoms, 75 k-points, bands at 1 k-point) to 37 min (216 atoms, 10 k-points, bands at 11 k-points, cell with vacuum) on 16 vCPUs (Intel Xeon), summing to 63 min.", "r²SCAN+U single point with band energies (36 atoms, 32 k-points, bands at 1 k-point, spin-polarised): 50 s on 4 vCPUs (Intel Xeon).", "HSE06 single point with band energies (36 atoms, 32 k-points, bands at 3 k-points, spin-polarised): 88 s on 32 vCPUs (Intel Xeon).", "HSE06 single point, unfinished (108 atoms, 4 k-points, spin-polarised, cell with vacuum): 20 h on 32 vCPUs (Intel Xeon).", "Together these used 768 vCPU-hours.", "These runs were for 4 cuts of its faces together."]}}